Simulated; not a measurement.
{"formula": "C16H12N2O5Pb", "space_group": "C2/c", "property": "one free layer's structure and bands, and the energy to peel it off the crystal", "method": {"name": "r²SCAN+rVV10, with HSE06 for the gap that is marked so", "program": "dft", "known_error": "In our tests its exfoliation energies lay within the wide scatter of measurements for three crystals and 35% under the one measurement for a fourth, the gaps of 11 monolayers were on average a fifth narrower than tunnelling spectra give on a substrate (which itself narrows them), and the ionisation energies of three dichalcogenides were within 0.15 eV of the usual values on a substrate, so that with the narrow gaps their affinities came out 0.4 to 0.6 eV too large, while wide-gap BN's ionisation energy was 1.5 eV too small. Those tests were all without HSE06."}, "notes": ["Here k is in the reciprocal vectors of the layer's cell.", "The layer's other figures leave out spin–orbit coupling.", "The shortest contact between the crystal's layers is H–O.", "The layer was relaxed with about 14 Å of vacuum between its images, keeping its symmetry, and wasn't tested for distortions or unstable vibrations. Its cell is converged to about 0.3% by its stress, with any steps made between relaxations in fixed cells.", "The space group and the ground state are the bulk crystal's, as are the sizes of the errors in the later notes, though their warnings about the method hold for the layer too.", "The remaining notes are on the crystal's structure and ground state.", "The gap in r²SCAN+rVV10 is typically 20 to 30% too narrow, by our tests."], "caution": "Some of these results are doubtful; see the notes after them.", "structure": {"free_layer": {"layer_group_in_its_standard_setting": "p112/a", "cell": {"a": 8.828, "b": 9.829, "gamma": 116.83}, "columns": ["element", "x", "y", "height_Å"], "atoms": [["N", 0.6349, 0.0577, -2.726], ["N", 0.8651, 0.9423, -2.726], ["N", 0.1349, 0.0577, 2.726], ["N", 0.3651, 0.9423, 2.726], ["H", 0.6474, 0.0531, -7.296], ["H", 0.8526, 0.9469, -7.296], ["H", 0.031, 0.8545, -6.027], ["H", 0.469, 0.1455, -6.027], ["H", 0.1258, 0.8023, -3.82], ["H", 0.3742, 0.1977, -3.82], ["H", 0.1767, 0.6668, -2.227], ["H", 0.3234, 0.3332, -2.227], ["H", 0.0078, 0.8598, -1.73], ["H", 0.4922, 0.1402, -1.73], ["H", 0.1533, 0.564, -0.745], ["H", 0.3467, 0.436, -0.745], ["H", 0.6533, 0.564, 0.745], ["H", 0.8467, 0.436, 0.745], ["H", 0.5078, 0.8598, 1.73], ["H", 0.9922, 0.1402, 1.73], ["H", 0.6766, 0.6668, 2.227], ["H", 0.8234, 0.3332, 2.227], ["H", 0.6258, 0.8023, 3.82], ["H", 0.8742, 0.1977, 3.82], ["H", 0.531, 0.8545, 6.027], ["H", 0.969, 0.1455, 6.027], ["H", 0.1474, 0.0531, 7.296], ["H", 0.3526, 0.9469, 7.296], ["Pb", 0.75, 0.0, -0.556], ["Pb", 0.25, 0.0, 0.556], ["C", 0.6935, 0.0292, -6.364], ["C", 0.8065, 0.9708, -6.364], ["C", 0.6323, 0.0605, -5.141], ["C", 0.8677, 0.9395, -5.141], ["C", 0.5156, 0.1213, -5.098], ["C", 0.9844, 0.8787, -5.098], ["C", 0.6896, 0.0305, -3.905], ["C", 0.8104, 0.9695, -3.905], ["C", 0.0368, 0.8498, -3.884], ["C", 0.4632, 0.1502, -3.884], ["C", 0.5271, 0.1169, -2.713], ["C", 0.9729, 0.8831, -2.713], ["C", 0.2364, 0.6123, -1.614], ["C", 0.2636, 0.3877, -1.614], ["C", 0.0931, 0.2628, -1.135], ["C", 0.4069, 0.7371, -1.135], ["C", 0.5931, 0.2628, 1.135], ["C", 0.9069, 0.7371, 1.135], ["C", 0.7365, 0.6123, 1.614], ["C", 0.7635, 0.3877, 1.614], ["C", 0.0271, 0.1169, 2.713], ["C", 0.4729, 0.8831, 2.713], ["C", 0.5368, 0.8498, 3.884], ["C", 0.9632, 0.1502, 3.884], ["C", 0.1896, 0.0305, 3.905], ["C", 0.3104, 0.9695, 3.905], ["C", 0.0156, 0.1213, 5.098], ["C", 0.4844, 0.8787, 5.098], ["C", 0.1323, 0.0605, 5.141], ["C", 0.3677, 0.9395, 5.141], ["C", 0.1935, 0.0292, 6.364], ["C", 0.3065, 0.9708, 6.364], ["O", 0.25, 0.5, -2.401], ["O", 0.5418, 0.7351, -1.486], ["O", 0.9582, 0.2649, -1.486], ["O", 0.0995, 0.1597, -0.41], ["O", 0.4005, 0.8403, -0.41], ["O", 0.5995, 0.1597, 0.41], ["O", 0.9005, 0.8403, 0.41], ["O", 0.0418, 0.7351, 1.486], ["O", 0.4582, 0.2649, 1.486], ["O", 0.75, 0.5, 2.401]], "relaxed_in": "r²SCAN+rVV10"}, "bulk_crystal": {"cell": {"a": 10.098, "b": 19.584, "c": 8.707, "beta": 118.17}, "sites": [["N", "8f", 0.0544, 0.1447, 0.4273], ["H", "8f", 0.0569, 0.378, 0.4133], ["H", "8f", 0.0742, 0.4764, 0.9114], ["H", "8f", 0.1307, 0.0945, 0.659], ["H", "8f", 0.1433, 0.3147, 0.6839], ["H", "8f", 0.1715, 0.3996, 0.9959], ["H", "8f", 0.1905, 0.2014, 0.8378], ["Pb", "4e", 0, 0.0347, 0.25], ["C", "8f", 0.0292, 0.2051, 0.3429], ["C", "8f", 0.0296, 0.3311, 0.3382], ["C", "8f", 0.0595, 0.2683, 0.4321], ["C", "8f", 0.1162, 0.4303, 0.8769], ["C", "8f", 0.1104, 0.1446, 0.5987], ["C", "8f", 0.1195, 0.2666, 0.6145], ["C", "8f", 0.1446, 0.2046, 0.6976], ["C", "8f", 0.2353, 0.4504, 0.8241], ["O", "4e", 0, 0.6094, 0.25], ["O", "8f", 0.1599, 0.0118, 0.0705], ["O", "8f", 0.2268, 0.4276, 0.6854]], "relaxed_in": "r²SCAN+rVV10", "starting_structure": "a measured one from the Crystallography Open Database"}}, "values": {"exfoliation_energy_meV_per_Å2": 31.1, "exfoliation_energy_meV_per_atom": 34, "layer_band_gap_eV": 1.63, "layer_gap_is_direct": null, "layer_least_direct_gap_eV": 1.68, "layer_least_direct_gap_at": "a point near k = (0.44, 0.11)", "layer_band_gap_hse06_eV": 2.64, "layer_band_gap_with_spin_orbit_eV": 1.61, "layer_ionisation_energy_eV": 3.8, "layer_electron_affinity_eV": 2.17, "layer_magnetic_order": "none", "layer_thickness_between_outermost_nuclei_Å": 14.59, "layer_strain_when_freed_percent": {"least": -2.9, "greatest": 2.8}, "layer_spacing_in_the_crystal_Å": 9.79, "shortest_contact_between_layers_Å": 2.33}, "ground_state": {"method": "r²SCAN+rVV10", "program": "dft", "energy_above_hull_meV_per_atom": 200, "magnetic_order": "none"}, "notes_on_the_results": {"notes": ["The layer's gap comes out indirect, with its valence top at k = (0, 0.5) and its conduction bottom at k = (0.5, −0.5), but by under 0.1 eV, too little for the method to settle.", "In HSE06, by the DFT code, at the same positions and without spin–orbit coupling, the layer's gap is 2.64 eV, direct or nearly so. The crystal's gap in HSE06 is 3.20 eV.", "In the DFT code's r²SCAN+rVV10, the layer's gap is 1.61 eV with spin–orbit coupling and 1.63 eV without."]}, "run_times": {"this_property": ["r²SCAN+rVV10 single point, 6 runs (72 atoms): from 14 s (3×3×3 k-mesh) to 23 s (9 k-points, cell with vacuum) on 16 vCPUs (AMD EPYC), summing to 1.9 min.", "r²SCAN+rVV10 relaxation in a fixed cell, 9 runs (72 atoms, 9 k-points, cell with vacuum): from 35 s (8 steps) to 49 s (11 steps) on 16 vCPUs (AMD EPYC), summing to 6.0 min.", "r²SCAN+rVV10 single point with band energies, 6 runs (72 atoms, 9 k-points, cell with vacuum): from 37 s (bands at 20 k-points) to 88 s (bands at 42 k-points) on 16 vCPUs (AMD EPYC), summing to 6.4 min.", "HSE06 single point with band energies, 2 runs (72 atoms): 46 s (12 k-points, bands at 3 k-points) and 58 s (4 k-points, bands at 4 k-points, cell with vacuum) on 32 vCPUs (AMD EPYC).", "r²SCAN+rVV10+SOC single point with band energies (72 atoms, 6 k-points, bands at 13 k-points, cell with vacuum): 70 s on 16 vCPUs (AMD EPYC).", "Together these used 5.0 vCPU-hours."]}}